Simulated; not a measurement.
{"formula": "GeS", "space_group": "Pnma", "property": "shifts of the vibrations at Γ with pressure", "method": {"name": "harmonic modes at Γ, from force constants by displacements in r²SCAN+rVV10, in cells with 2% less and more volume, with the shape and atoms relaxed", "program": "The DFT code, with our own scripts for the modes and their slopes", "known_error": "In our tests on 14 insulators without moments, half of 62 measured slopes, all under 10 cm⁻¹ per GPa, were met within 0.4, and nine in ten within 1.1."}, "notes": ["A Grüneisen parameter is −d ln ν/d ln V, and a slope is that times the frequency over the bulk modulus, both at zero pressure and 0 K.", "Under 50 cm⁻¹ neither a Grüneisen parameter nor a slope counts as a value, since a small error in the forces can change them much.", "In our tests, two codes' Grüneisen parameters differed by up to 0.15 for lines above 170 cm⁻¹, and mostly by up to 0.4 for those from 90 to 150, and none under 90 was compared. For a line near 90 cm⁻¹ that pressure softens fast, they were −5.9 and −4.4.", "Polar modes are taken at their transverse frequencies.", "The remaining notes are on the crystal's structure and ground state.", "The gap in r²SCAN+rVV10 is typically 20 to 30% too narrow, by our tests."], "values": {"highest_mode_slope_cm-1_per_GPa": -1.2, "highest_mode_gruneisen_parameter": -0.1, "least_gruneisen_parameter_of_modes_from_50_cm-1": -0.9, "modes": [{"frequency_cm-1": 44, "symmetry": "Ag", "allowed_in": "Raman", "gruneisen_parameter": null, "slope_cm-1_per_GPa": null, "kinetic_energy_and_motion": "Ge 72%, S 28%"}, {"frequency_cm-1": 51, "symmetry": "B3g", "allowed_in": "Raman", "gruneisen_parameter": 2.7, "slope_cm-1_per_GPa": 5.3, "kinetic_energy_and_motion": "Ge 73%, S 27%"}, {"frequency_cm-1": 65, "symmetry": "B2g", "allowed_in": "Raman", "gruneisen_parameter": 4.0, "slope_cm-1_per_GPa": 9.8, "kinetic_energy_and_motion": "Ge 73%, S 27%"}, {"frequency_cm-1": 94, "symmetry": "Au", "allowed_in": "neither Raman nor infrared", "gruneisen_parameter": -0.2, "slope_cm-1_per_GPa": -0.7, "kinetic_energy_and_motion": "Ge 87%"}, {"frequency_cm-1": 98, "symmetry": "B1g", "allowed_in": "Raman", "gruneisen_parameter": -0.1, "slope_cm-1_per_GPa": -0.2, "kinetic_energy_and_motion": "Ge 90%"}, {"frequency_cm-1": 113, "symmetry": "Ag", "allowed_in": "Raman", "gruneisen_parameter": 0.2, "slope_cm-1_per_GPa": 0.8, "kinetic_energy_and_motion": "Ge 81%, S 19%"}, {"frequency_cm-1": 114, "symmetry": "B1u", "allowed_in": "infrared", "gruneisen_parameter": 0.9, "slope_cm-1_per_GPa": 3.7, "kinetic_energy_and_motion": "Ge 74%, S 26%"}, {"frequency_cm-1": 115, "symmetry": "B3u", "allowed_in": "infrared", "gruneisen_parameter": -0.5, "slope_cm-1_per_GPa": -2.3, "kinetic_energy_and_motion": "Ge 80%, S 20%"}, {"frequency_cm-1": 134, "symmetry": "B2g", "allowed_in": "Raman", "gruneisen_parameter": 0.3, "slope_cm-1_per_GPa": 1.5, "kinetic_energy_and_motion": "Ge 78%, S 22%"}, {"frequency_cm-1": 222, "symmetry": "B2u", "allowed_in": "infrared", "gruneisen_parameter": -0.13, "slope_cm-1_per_GPa": -1.1, "kinetic_energy_and_motion": "S 69%, Ge 31%; stretches Ge–S"}, {"frequency_cm-1": 228, "symmetry": "B3g", "allowed_in": "Raman", "gruneisen_parameter": 0.1, "slope_cm-1_per_GPa": 0.8, "kinetic_energy_and_motion": "S 73%, Ge 27%; stretches Ge–S"}, {"frequency_cm-1": 232, "symmetry": "B1u", "allowed_in": "infrared", "gruneisen_parameter": 0.41, "slope_cm-1_per_GPa": 3.6, "kinetic_energy_and_motion": "S 70%, Ge 30%; stretches Ge–S"}, {"frequency_cm-1": 242, "symmetry": "Ag", "allowed_in": "Raman", "gruneisen_parameter": 0.77, "slope_cm-1_per_GPa": 7.1, "kinetic_energy_and_motion": "S 77%, Ge 23%; stretches Ge–S"}, {"frequency_cm-1": 245, "symmetry": "Au", "allowed_in": "neither Raman nor infrared", "gruneisen_parameter": 0.26, "slope_cm-1_per_GPa": 2.4, "kinetic_energy_and_motion": "S 87%; stretches Ge–S"}, {"frequency_cm-1": 252, "symmetry": "B1g", "allowed_in": "Raman", "gruneisen_parameter": 0.43, "slope_cm-1_per_GPa": 4.1, "kinetic_energy_and_motion": "S 90%; stretches Ge–S"}, {"frequency_cm-1": 252, "symmetry": "B3u", "allowed_in": "infrared", "gruneisen_parameter": -0.9, "slope_cm-1_per_GPa": -8.7, "kinetic_energy_and_motion": "S 70%, Ge 30%; stretches Ge–S"}, {"frequency_cm-1": 280, "symmetry": "B1u", "allowed_in": "infrared", "gruneisen_parameter": -0.1, "slope_cm-1_per_GPa": -1.1, "kinetic_energy_and_motion": "S 73%, Ge 27%; stretches Ge–S"}, {"frequency_cm-1": 287, "symmetry": "Ag", "allowed_in": "Raman", "gruneisen_parameter": 0.08, "slope_cm-1_per_GPa": 0.9, "kinetic_energy_and_motion": "S 76%, Ge 24%; stretches Ge–S"}, {"frequency_cm-1": 293, "symmetry": "B2g", "allowed_in": "Raman", "gruneisen_parameter": 0.21, "slope_cm-1_per_GPa": 2.4, "kinetic_energy_and_motion": "S 78%, Ge 22%"}, {"frequency_cm-1": 300, "symmetry": "B3u", "allowed_in": "infrared", "gruneisen_parameter": -0.1, "slope_cm-1_per_GPa": -1.2, "kinetic_energy_and_motion": "S 79%, Ge 21%; stretches Ge–S"}, {"frequency_cm-1": 338, "symmetry": "B2g", "allowed_in": "Raman", "gruneisen_parameter": -0.1, "slope_cm-1_per_GPa": -1.2, "kinetic_energy_and_motion": "S 74%, Ge 26%; stretches Ge–S"}], "bulk_modulus_GPa": 26, "percent_change_of_axes_for_1_percent_of_volume": {"a": 0.48, "b": -0.03, "c": 0.55}}, "measured": ["Measured: bulk modulus 40.7 GPa (alpha-SnS type)."], "structure": {"cell": {"a": 10.573, "b": 3.605, "c": 4.424}, "sites": [["Ge", "4c", 0.1244, 0.25, 0.1302], ["S", "4c", 0.3476, 0.25, 0.9902]], "relaxed_in": "r²SCAN+rVV10", "starting_structure": "a measured one from the Crystallography Open Database"}, "ground_state": {"method": "r²SCAN+rVV10", "program": "dft", "energy_above_hull_meV_per_atom": 20, "magnetic_order": "none"}, "notes_on_the_results": {"notes": ["A separate calculation of its harmonic spectrum, by frozen waves, found no imaginary mode at its own wavevectors."]}, "run_times": {"this_property": ["r²SCAN+rVV10 relaxation in a fixed cell, 6 runs (8 atoms, 240 k-points): from 6 s (1 step) to 15 s (4 steps) on 16 vCPUs (AMD EPYC), summing to 58 s.", "r²SCAN+rVV10 finite-difference Γ-point phonons with their ground state, 4 runs (8 atoms): from 28 s (120 k-points) to 99 s (540 k-points) on 16 vCPUs (AMD EPYC), summing to 4.7 min.", "Together these used 91 vCPU-minutes."]}}